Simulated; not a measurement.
{"formula": "Hf2ZrFe2Pd2As4", "space_group": "Pm", "property": "plasma frequency and Fermi velocity", "method": {"name": "r²SCAN", "program": "The DFT code and BoltzTraP2 26.3.1", "known_error": "In our tests on 28 metals, its plasma frequencies missed the measured ones by 13% in the median and were mostly too high, most of all in the magnets Fe and FeSn, at 1.7 and 2.6 times the measured."}, "notes": ["BoltzTraP2 interpolated the bands from 774 irreducible k-points. The sums over the Fermi surface are at 300 K, without spin–orbit coupling. The plasma frequency is Drude's, unscreened. All electrons are taken to have one mean free path λ, which isn't calculated. Correlations that make electrons heavier are left out.", "These are the figures of the magnetic order that is given, and can change much with that order.", "The remaining notes are on the crystal's structure and ground state.", "r²SCAN puts the magnetic metals Cr, Fe and Co too low in energy beside many of their compounds, so one that has been made can seem unstable, most of all where that element is among its competing phases.", "r²SCAN can give a metal moments that are too large, or that the real one lacks, and can choose the wrong order."], "caution": "Some of these results are doubtful; see the notes after them.", "structure": {"cell": {"a": 6.575, "b": 3.831, "c": 7.585, "beta": 88.5}, "sites": [["Hf", "1a", 0, 0, 0], ["Hf", "1b", 0.4153, 0.5, 0.5024], ["Zr", "1a", 0.5055, 0, 0.1369], ["Fe", "1a", 0.5654, 0, 0.7782], ["Fe", "1b", 0.3466, 0.5, 0.8642], ["Pd", "1a", 0.1011, 0, 0.3829], ["Pd", "1b", 0.8027, 0.5, 0.2582], ["As", "1a", 0.1944, 0, 0.698], ["As", "1a", 0.7082, 0, 0.4717], ["As", "1b", 0.2123, 0.5, 0.1761], ["As", "1b", 0.7263, 0.5, 0.9186]], "relaxed_in": "r²SCAN", "starting_structure": "a calculated one from the Open Quantum Materials Database"}, "values": {"plasma_frequency_eV": 1.29, "rms_fermi_velocity_1e5_m_per_s": 2.67, "resistivity_times_mean_free_path_1e-16_ohm_m2": 83.7, "lowest_plasma_frequency_eV": 0.88, "highest_plasma_frequency_eV": 1.53, "resistivity_times_mean_free_path_along_best_axis_1e-16_ohm_m2": 61.1, "resistivity_times_mean_free_path_along_worst_axis_1e-16_ohm_m2": 161, "spin_polarisation_of_current_percent": -26}, "ground_state": {"method": "r²SCAN", "program": "dft", "energy_above_hull_meV_per_atom": 49, "magnetic_order": "ferromagnetic"}, "notes_on_the_results": {"notes": ["The plasma frequency is 1.53 eV at 12° from [10−1], 1.38 along b and 0.88 at 20° from [101], with a root mean square of 1.29.", "The resistivity times λ is 61.1 × 10⁻¹⁶ Ω m² at 11° from [10−1], 75.5 along b and 161 at 19° from [101], with a harmonic mean of 83.7.", "The mean plasma frequency is 0.79 eV for the majority spin and 1.03 eV for the minority spin, which add in squares. In these sums the two spins have 0.04 and 0.11 states per eV and atom, with root-mean-square velocities of 3.13 and 2.49 × 10⁵ m/s. With one relaxation time, the current's spin polarisation is 26%, in favour of the minority spin.", "In this method it has few carriers, whose number rests on a slight overlap of the bands, so these figures are only rough."]}, "run_times": {"this_property": ["r²SCAN single point with band energies, 6 runs (11 atoms, 480 k-points, spin-polarised): from 62 s (bands at 110 k-points) to 1.9 min (bands at 299 k-points) on 16 vCPUs, summing to 9.7 min.", "BoltzTraP2, band interpolation and Boltzmann transport, 3 runs (11 atoms): from 3 s (8 bands, 110 irreducible k-points) to 5 s (9 bands, 774 irreducible k-points) on 4 vCPUs (Intel Xeon), summing to 11 s.", "Together these used 2.6 vCPU-hours."]}}